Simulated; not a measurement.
{"formula": "Y4CuAg2Al", "space_group": "R-3m", "property": "orbital make-up of the electronic states", "method": {"name": "r²SCAN, with Löwdin's projections of the states", "program": "our DFT code", "known_error": "In our tests on 61 crystals, our DFT code and VASP agreed within 0.05 eV on a centre and 1 point on a share nine times in ten, but another choice of orbitals often changes a share by 10 to 60% of itself, and typically moves a centre by 0.1 eV, or by 0.3 for an early metal's d and 0.7 for a metal's p."}, "notes": ["Our DFT code projects the states on free atoms' orbitals, made orthogonal by Löwdin's method, and our own script averages over energy, so counts and shares are approximate.", "A shell's centre is the mean energy of the middle 80% of its filled states, over all its element's atoms, and its marks are the means around their 10% and 90% points. Its count includes its share of the bonds, so a formally empty shell has one too.", "Energies are from the Fermi level, and states are counted down to −12 eV, or −17 for Y 4d and Al 3p. A shell may have gaps between its marks, so its centre is a mean and needn't be a level. Weight in a distant band can pull a mark far out, and the centre too.", "Densities of states are of both spins, and are converged to about 5%, except beside narrow peaks and in dips. Those at the Fermi level are averaged over about 0.1 eV, so beside a steep edge they take in its tail.", "The rest of the states lies in shells that aren't named, such as most elements' outer s, or in no orbital, as between the atoms. Most metals' empty p shells aren't projected on, so their neighbours' counts and shares take in part of that weight.", "The d shell of Y is wide enough to take in part of the neighbours' states, so its weight in the filled states and at the Fermi level can be too high."], "values": {"filled_shells": {"Y 4d": {"electrons_per_atom": 2.1, "centre_eV": -1.94, "lower_mark_eV": -4.8, "upper_mark_eV": -0.3}, "Cu 3d": {"electrons_per_atom": 9.7, "centre_eV": -3.11, "lower_mark_eV": -3.4, "upper_mark_eV": -2.8}, "Ag 4d": {"electrons_per_atom": 9.7, "centre_eV": -5.3, "lower_mark_eV": -5.5, "upper_mark_eV": -4.9}, "Al 3p": {"electrons_per_atom": 2.6, "centre_eV": -1.84, "lower_mark_eV": -4.5, "upper_mark_eV": -0.6}}, "states_at_the_fermi_level_per_eV_per_atom": 0.68, "mean_states_per_eV_per_atom_in_ranges_from_the_fermi_level": {"−1.5 to 0 eV": 0.63, "−0.3 to 0 eV": 0.62, "0 to 0.3 eV": 0.75, "0 to 1.5 eV": 0.79}, "shares_at_the_fermi_level_percent": {"Y 4d": 65, "Al 3p": 9, "Ag 4d": 3, "Cu 3d": 1, "the rest": 21}, "states_at_the_fermi_level_per_eV_per_atom_of_its_element": {"Y 4d": 0.88, "Cu 3d": 0.07, "Ag 4d": 0.082, "Al 3p": 0.51}}, "structure": {"cell": {"a": 5.083, "c": 24.807}, "sites": [["Y", "6c", 0, 0, 0.1204], ["Y", "6c", 0, 0, 0.3711], ["Cu", "3a", 0, 0, 0], ["Ag", "6c", 0, 0, 0.2446], ["Al", "3b", 0, 0, 0.5]], "relaxed_in": "r²SCAN", "starting_structure": "a calculated one from the Alexandria database"}, "ground_state": {"method": "r²SCAN", "program": "our DFT code", "energy_above_hull_meV_per_atom": 26, "magnetic_order": "none"}, "notes_on_the_results": {"notes": ["Within 1.5 eV of the Fermi level the density of states, per eV and atom and averaged over about 0.1 eV, is highest (1.35) at +0.55 eV. It stays above half of that from −0.08 to +0.72 eV. Within 1.5 eV of the Fermi level it is lowest (0.21) at +0.95 eV."]}, "run_times": {"this_property": ["Our DFT code, r²SCAN single point with density of states (8 atoms, 8×8×8 k-mesh, 15×15×15 k-mesh for the density of states): 24 s on 16 vCPUs (AMD EPYC)."]}}